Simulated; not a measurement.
{"formula": "C9H16B10N2", "space_group": "P-1", "property": "Bader charges", "method": {"name": "r²SCAN+rVV10, with Bader's analysis of the density", "program": "our DFT code", "known_error": "In our tests on over 100 crystals, our DFT code's and VASP's mean charges of an element differed by 0.01 e in the median, and by about 0.3 e at most, in perchlorates, where our DFT code's match a calculation with all the electrons."}, "notes": ["Sites are numbered by element in the order of the structure's list, and are given only where an element's atoms differ by 0.05 e or more.", "A Bader charge is not an oxidation state: in a salt it's usually smaller, and in an alloy it also counts how the atoms share the space.", "Our own script averages the atoms' charges, and gives any maximum of the density on a bond between two like atoms of a non-metal or metalloid to those atoms.", "The remaining notes are on the crystal's structure and ground state.", "In a crystal of molecules, the gap in r²SCAN+rVV10 was typically 35 to 45% narrower than by G₀W₀ in our tests."], "values": {"mean_charges_e": {"C": -0.24, "H": -0.29, "B": 0.97, "N": -1.44}, "charges_of_unlike_sites_e": {"C1": 0.41, "C2": -0.03, "C3": 1.08, "C4": -0.03, "C5": 0.35, "C6": -0.03, "C7": -0.01, "C8": -1.95, "C9": -1.95, "H1": -0.59, "H2": 0.05, "H3": -0.59, "H4": 0.11, "H5": 0.06, "H6": -0.59, "H7": -0.59, "H8": -0.59, "H9": 0.04, "H10": -0.59, "H11": 0.15, "H12": -0.6, "H13": 0.07, "H14": 0.19, "H15": -0.6, "H16": -0.6, "B1": 0.99, "B2": 0.93, "B3": 0.99, "B4": 0.97, "B5": 0.98, "B6": 0.98, "B7": 0.97, "B8": 0.96, "B9": 0.96, "B10": 0.95, "N1": -1.61, "N2": -1.28}, "mean_basin_volumes_Å3": {"C": 10.8, "H": 9.0, "B": 5.4, "N": 14.7}}, "structure": {"cell": {"a": 7.094, "b": 8.97, "c": 10.859, "alpha": 86.23, "beta": 76.58, "gamma": 77.81}, "sites": [["C", "2i", 0.0454, 0.3297, 0.2685], ["C", "2i", 0.0727, 0.6937, 0.916], ["C", "2i", 0.0749, 0.3238, 0.4597], ["C", "2i", 0.0754, 0.336, 0.1369], ["C", "2i", 0.1326, 0.7021, 0.6555], ["C", "2i", 0.2472, 0.728, 0.8396], ["C", "2i", 0.281, 0.7325, 0.7084], ["C", "2i", 0.3755, 0.9684, 0.2482], ["C", "2i", 0.3909, 0.627, 0.3017], ["H", "2i", 0.0122, 0.0053, 0.355], ["H", "2i", 0.0532, 0.6903, 1.0181], ["H", "2i", 0.0502, 0.6742, 0.2583], ["H", "2i", 0.1304, 0.3268, 0.5438], ["H", "2i", 0.2108, 0.3627, 0.0785], ["H", "2i", 0.1853, 0.9435, 0.0833], ["H", "2i", 0.2462, 0.4098, 0.8033], ["H", "2i", 0.2824, 0.0791, 0.7081], ["H", "2i", 0.3597, 0.7513, 0.8842], ["H", "2i", 0.3377, 0.993, 0.4833], ["H", "2i", 0.3691, 0.0894, 0.2305], ["H", "2i", 0.3768, 0.1094, 0.9548], ["H", "2i", 0.4169, 0.7597, 0.6517], ["H", "2i", 0.3904, 0.5068, 0.3203], ["H", "2i", 0.4241, 0.602, 0.0689], ["H", "2i", 0.4263, 0.3508, 0.5324], ["B", "2i", 0.1612, 0.9156, 0.3231], ["B", "2i", 0.1824, 0.7328, 0.2639], ["B", "2i", 0.2376, 0.7518, 0.413], ["B", "2i", 0.2653, 0.8772, 0.1609], ["B", "2i", 0.3576, 0.9073, 0.401], ["B", "2i", 0.3949, 0.319, 0.7735], ["B", "2i", 0.408, 0.6891, 0.1498], ["B", "2i", 0.4159, 0.1367, 0.7131], ["B", "2i", 0.4729, 0.1547, 0.8617], ["B", "2i", 0.4991, 0.7182, 0.3887], ["N", "2i", 0.111, 0.7036, 0.5311], ["N", "2i", 0.1727, 0.3448, 0.3442]], "relaxed_in": "r²SCAN+rVV10", "starting_structure": "a measured one from the Crystallography Open Database"}, "ground_state": {"method": "r²SCAN+rVV10", "program": "our DFT code", "energy_above_hull_meV_per_atom": 213, "magnetic_order": "none"}, "run_times": {"this_property": ["Our DFT code, r²SCAN+rVV10 single point with Bader charges (74 atoms, 72 k-points): 87 s on 16 vCPUs (Intel Xeon)."]}}